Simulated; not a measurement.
{"formula": "Rb3TlTh2S6", "space_group": "C2/m", "property": "electric field gradients and quadrupole couplings", "method": {"name": "r²SCAN+rVV10", "program": "dft", "known_error": "In our tests on 74 crystals, 83 quadrupole couplings of various elements lay typically 10% from the measured ones, and within 25% four times in five, though small ones can be far off."}, "notes": ["The gradients are for atoms at rest. Vzz is the tensor's principal value of largest size. A coupling is the size of eQVzz/h, for the isotope's tabulated quadrupole moment Q (Stone, IAEA, INDC(NDS)-0833, 2021). A site's number counts its element's sites in the structure's order.", "Spin–orbit coupling is left out, which can move the gradients at and beside Tl and Th. In our tests it moved some heavy elements' by next to nothing, and Bi's in Bi₂Se₃ by over half.", "We haven't compared a gradient at Tl and Th with measurement, so the known error doesn't cover it.", "The remaining notes are on the crystal's structure and ground state.", "The gap in r²SCAN+rVV10 is typically 20 to 30% too narrow, by our tests."], "caution": "Some of these results are doubtful; see the notes after them.", "structure": {"cell": {"a": 19.424, "b": 4.252, "c": 9.165, "beta": 104.87}, "sites": [["Rb", "2a", 0, 0, 0], ["Rb", "4i", 0.3491, 0, 0.6647], ["Tl", "2c", 0, 0, 0.5], ["Th", "4i", 0.3332, 0, 0.1702], ["S", "4i", 0.1753, 0, 0.6361], ["S", "4i", 0.1791, 0, 0.0488], ["S", "4i", 0.4728, 0, 0.2393]], "relaxed_in": "r²SCAN+rVV10", "starting_structure": "a calculated one from the Alexandria database"}, "values": {"sites": {"Rb1": {"Vzz_1e21_V_per_m2": 7.39, "asymmetry": 0.77, "Vzz_axis": "at 79° to its shortest bond (to S)", "isotope": "87Rb", "quadrupole_coupling_size_MHz": 23.8, "highest_NQR_line_MHz": 13.0}, "Rb2": {"Vzz_1e21_V_per_m2": 4.31, "asymmetry": 0.83, "Vzz_axis": "along b", "isotope": "87Rb", "quadrupole_coupling_size_MHz": 13.9, "highest_NQR_line_MHz": 7.73}, "Tl": {"Vzz_1e21_V_per_m2": 12.7, "asymmetry": 0.4}, "Th": {"Vzz_1e21_V_per_m2": 18.4, "asymmetry": 0.31, "isotope": "229Th", "quadrupole_coupling_size_MHz": 1387, "highest_NQR_line_MHz": 409}, "S1": {"Vzz_1e21_V_per_m2": 0.99, "asymmetry": 0.51, "isotope": "33S", "quadrupole_coupling_size_MHz": 1.66, "highest_NQR_line_MHz": 0.864}, "S2": {"Vzz_1e21_V_per_m2": -1.14, "asymmetry": 0.09, "isotope": "33S", "quadrupole_coupling_size_MHz": 1.92, "highest_NQR_line_MHz": 0.96}, "S3": {"Vzz_1e21_V_per_m2": -2.96, "asymmetry": 0.64, "isotope": "33S", "quadrupole_coupling_size_MHz": 4.98, "highest_NQR_line_MHz": 2.65}}}, "ground_state": {"method": "r²SCAN+rVV10", "program": "dft", "energy_above_hull_meV_per_atom": 31, "magnetic_order": "none"}, "notes_on_the_results": {"notes": ["Where the asymmetry is near 1, Vzz's sign and axis say little."]}, "run_times": {"this_property": ["r²SCAN+rVV10 single point with electric field gradients (12 atoms, 108 k-points): 13 s on 16 vCPUs (Intel Xeon)."]}}